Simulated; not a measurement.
{"formula": "FeNi4Pd", "space_group": "C2/m", "property": "magnetic ground state among collinear orders", "method": {"name": "r²SCAN", "program": "dft", "known_error": "On metals of V to Ni other than oxides and halides in our tests, it told rightly whether a magnet has a net moment or is an antiferromagnet in 82 of 96, made strong magnets' net moments 14% too large on average, and gave moments to 13 of 22 that have no magnetic order. Its competing phases and elements may have used any of our builds. Put on one zero, their energies agreed within 0.13 meV per atom in nine of ten, but about one magnetic run in fifty ended in another state."}, "notes": ["The moments are spins alone, and a site's is that within a sphere whose radius is about 0.4 of its atom's shortest bond.", "A label such as Ni1 counts that element's sites, in the structure's order.", "Moments that are too large can reverse the polarisation's sign, as they do in iron.", "r²SCAN puts the magnetic metals Cr, Fe and Co too low in energy beside many of their compounds, so one that has been made can seem unstable, most of all where that element is among its competing phases.", "In our tests r²SCAN made most magnetic metals' net moments too large, a few by over half. A weak moment can be several times too large, and even a large one may not be real."], "caution": "Some of these results are doubtful; see the notes after them.", "structure": {"cell": {"a": 8.023, "b": 3.566, "c": 5.114, "beta": 108.72}, "sites": [["Fe", "2a", 0, 0, 0], ["Ni", "4i", 0.3277, 0, 0.1583], ["Ni", "4i", 0.336, 0, 0.6775], ["Pd", "2c", 0, 0, 0.5]], "relaxed_in": "r²SCAN", "starting_structure": "a calculated one from the Alexandria database"}, "values": {"magnetic_order": "ferromagnetic", "kind_of_order_is_decided_in_this_method": true, "net_moment_μB_per_formula_unit": 6.3, "magnetisation_T": 1.06, "site_moments_μB": {"Fe": 3.2, "Ni1": 0.79, "Ni2": 0.81, "Pd": 0.33}, "spin_polarisation_at_fermi_level_percent": -59, "list_of_orders": [{"order": "parallel spins", "energy_meV_per_magnetic_atom": 0}, {"order": "spins opposed in none of the Fe–Fe pairs at 3.56 Å, none at 4.39 Å and all at 5.12 Å", "energy_meV_per_magnetic_atom": 58}, {"order": "spins opposed in half of the Fe–Fe pairs at 3.56 Å, 1/4 at 4.39 Å and none at 5.12 Å", "energy_meV_per_magnetic_atom": 66}, {"order": "spins opposed in half of the Fe–Fe pairs at 3.56 Å, 3/4 at 4.39 Å and none at 5.12 Å", "energy_meV_per_magnetic_atom": 91}, {"order": "spins opposed in all of the Fe–Fe pairs at 3.56 Å, half at 4.39 Å and all at 5.12 Å", "energy_meV_per_magnetic_atom": 113}]}, "ground_state": {"method": "r²SCAN", "program": "dft", "energy_above_hull_meV_per_atom": 51}, "notes_on_the_results": {"notes": ["By their coarse meshes of k-points, the list's energies can be several meV off.", "The polarisation is averaged over about 0.1 eV, and is negative since it favours the minority spin.", "This is the lowest state found from ten collinear starts. The list's distances and energies, per Fe or Ni atom, are from rougher runs with fewer k-points, on the structure relaxed from parallel spins. With the two compared states relaxed and with the full k-points, the best other state lies 57 meV per Fe or Ni atom higher. The list leaves out further states, from +92 up."]}}